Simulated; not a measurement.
{"reaction": "CoCp(CO)(PH3) → CoCp(CO) + PH3", "what": "Loss of PH3 from carbonyl(cyclopentadienyl)(phosphine)cobalt as a neutral molecule, in the gas", "ligands": {"Cp": "cyclopentadienyl", "CO": "carbonyl", "PH3": "phosphine"}, "about": "Each species is calculated as one uncharged molecule in vacuum, in its lowest form found, whatever its form in a real solid, liquid or vapour. Molecules are chosen to fill series, and some have never been made.", "series": ["Loss of PH3 from MCp(CO)(PH3) as a neutral molecule, in the gas", "Loss of L from CoCp(CO)L as a neutral molecule, in the gas"], "method": {"program": "The DFT code, in Gaussian basis sets, with all electrons and scalar relativity (X2C).", "structures": "Shapes, conformers and spins were searched with the learned potential OrbMol-v2. The lowest few of each spin were then relaxed in PBE0-D3(BJ), which also gave the harmonic vibrations. That used x2c-TZVPPall on C and H, and the energies' basis on other atoms.", "energies": "Single points on those structures, each with a search for lower electronic states, in x2c-TZVPPall (quadruple zeta from K on) with added diffuse functions, and with no counterpoise correction. Open shells are unrestricted, and so is a singlet where that lowers it. Each species has the spin that is lowest in ωB97M-V, which is the main method. ωB97M(2) is a double hybrid. Its second-order term can fail badly for a partly filled d shell, above all in the first row.", "CCSD(T)": "On restricted Hartree–Fock orbitals, in x2c-TZVPPall, plus MP2's change on going to x2c-QZVPPall with added diffuse functions. Hf to Hg instead have cc-pwCVTZ-PP and cc-pwCVQZ-PP, with core potentials. The valence is correlated, with any shells just under it, and the rest is frozen. It isn't extrapolated to a complete basis.", "thermal_terms": "An ideal gas at 1 bar, of rigid rotors with PBE0-D3(BJ)'s unscaled harmonic vibrations. The entropy of modes under about 100 cm⁻¹ is damped by Grimme's formula. Only one conformer counts, so entropies and free energies of floppy molecules are rough. All the methods share these terms, and the spin–orbit shift.", "charges_and_bond_orders": "Intrinsic charges and spin populations come from the DFT code's own form of intrinsic atomic orbitals, and bond orders are Wiberg–Mayer indices in similar orbitals.", "spin_orbit_coupling": "Only degenerate radicals' first-order lowering is counted, from their PBE0 orbitals, or for a free atom from the DFT code's built-in PBE atom."}, "check_against_measurements": "On 25 measured binding enthalpies of neutral ligands (mostly CO on transition metals, and amines and ethers on group 13), ωB97M-V is off by a mean of 13 kJ/mol (12%), and misses the marks that were set beforehand. Its changes between like molecules are 52% off, and 23 of the 27 clear ones have the right sign. The other methods' mean errors are PBE0-D3(BJ) 14% (a miss), r²SCAN-D4 17% (a miss), ωB97M(2) 27% (a miss), CCSD(T) 9.9% on 18. CCSD(T)'s leaves out 2 cases with a free Cu atom or opposed spins, withheld by a rule made after this check showed that such values can be far off.", "check_of_the_search": "Of 139 random reactions that were searched again, with 2.5 times the effort and other random starts, 0 of 263 species and 2 of 32 saddles came out over 4 kJ/mol lower. The largest fall in a barrier was 41 kJ/mol (13%). The reaction enthalpies moved by a mean of 0.1 kJ/mol (0.04%). That leaves out 1 whose repeat hadn't ended.", "doubts": ["Some of these results are doubtful; see the notes after them."], "products_less_reactants": {"enthalpy_at_298_K_kJ_per_mol": {"ωB97M-V": 73.5, "PBE0-D3(BJ)": 83.8, "r²SCAN-D4": 126.7, "ωB97M(2)": 256.2, "CCSD(T)": 134.6}, "agreement": "The 5 values agree on its sign. They span 183 kJ/mol, or 248% of ωB97M-V's.", "its_parts_kJ_per_mol": {"ωB97M-V electronic energy": 84.8, "spin–orbit shift": 0.0, "PBE0-D3(BJ) zero-point energy": -15.0, "heating to 298 K": 3.7}, "PBE0-D3(BJ)_entropy_at_298_K_J_per_mol_K": 169, "ωB97M-V_Gibbs_energy_at_1_bar_kJ_per_mol": {"298 K": 23, "500 K": -11, "700 K": -45}, "D3(BJ)_dispersion's_part_of_PBE0's_value_kJ_per_mol": 14.4}, "the_broken_bond_in_PBE0-D3(BJ)": {"ligand": "PH3", "distances_Å": {"Co–P": 2.092}, "bond_order": 0.66, "relaxed_force_constant_N_per_m": 210, "ligand's_intrinsic_charge_e": 0.19, "ligand's_Bader_charge_e": 0.15, "electronic_energy_to_part_the_unrelaxed_fragments_kJ_per_mol": 119, "their_relaxation_afterwards_kJ_per_mol": {"the rest": -22, "the ligand": -2}}, "ceilings_on_the_rate": {"method": "A rough ceiling, as no path was searched: the equilibrium constant, times the rate at which the two products would rejoin if every collision of hard spheres 5 Å across did so, and at most kT/h. A barrier to rejoining, a change of spin or the need to line up makes the real rate lower, perhaps by powers of ten. It's the forward rate alone, in the high-pressure limit, so a small molecule at a reactor's pressure can be far slower, and a surface far faster. The rates aren't checked against measurements, and an error of 10 kJ/mol changes one 8-fold at 300 °C. The methods share their entropies, whose error can be tenfold too, and isn't in the spread.", "200 °C": {"log10_of_the_rate_per_s": {"ωB97M-V": 10.6, "PBE0-D3(BJ)": 9.5, "r²SCAN-D4": 4.7, "ωB97M(2)": -9.6, "CCSD(T)": 3.9}, "spread_across_methods_in_powers_of_ten": 20.2, "in_ωB97M-V": {"set_by": "the products' parting", "ΔH_kJ_per_mol": 73, "log10_of_the_prefactor_of_exp(−ΔH/RT)_per_s": 18.6}}, "300 °C": {"log10_of_the_rate_per_s": {"ωB97M-V": 12.0, "PBE0-D3(BJ)": 11.1, "r²SCAN-D4": 7.2, "ωB97M(2)": -4.7, "CCSD(T)": 6.4}, "spread_across_methods_in_powers_of_ten": 16.6, "in_ωB97M-V": {"set_by": "the products' parting", "ΔH_kJ_per_mol": 72, "log10_of_the_prefactor_of_exp(−ΔH/RT)_per_s": 18.5}}, "400 °C": {"log10_of_the_rate_per_s": {"ωB97M-V": 12.9, "PBE0-D3(BJ)": 12.2, "r²SCAN-D4": 8.8, "ωB97M(2)": -1.2, "CCSD(T)": 8.2}, "spread_across_methods_in_powers_of_ten": 14.2, "in_ωB97M-V": {"set_by": "the products' parting", "ΔH_kJ_per_mol": 70, "log10_of_the_prefactor_of_exp(−ΔH/RT)_per_s": 18.4}}}, "species": [{"species": "CoCp(CO)(PH3)", "name": "carbonyl(cyclopentadienyl)(phosphine)cobalt", "formula": "C6H8CoOP", "spin": "singlet", "spins_tried": ["singlet", "triplet"], "starts_relaxed": {"by the learned potential": 50, "by DFT, until clearly higher": 3}, "in_PBE0-D3(BJ)": {"bonds_to_the_centre": [{"ligand": "Cp", "count": 1, "binds": "by 5 of its 5 possible donor atoms", "distances_Å": {"Co–C": [2.055, 2.056, 2.065, 2.096, 2.096]}, "sum_of_those_bonds'_orders": 1.1, "ligand's_intrinsic_charge_e": -0.48}, {"ligand": "CO", "count": 1, "distances_Å": {"Co–C": 1.707}, "bond_order": 1.07, "relaxed_force_constant_N_per_m": 378, "ligand's_intrinsic_charge_e": -0.23}, {"ligand": "PH3", "count": 1, "distances_Å": {"Co–P": 2.092}, "bond_order": 0.66, "relaxed_force_constant_N_per_m": 210, "ligand's_intrinsic_charge_e": 0.19}], "angles_degrees": {"C–Co–Cp": [136], "C–Co–P": [92], "Cp–Co–P": [132]}, "centre's_charge_e": {"intrinsic": 0.52, "Bader": 0.43}, "dipole_moment_D": 2.46, "highest_filled_level_eV": -5.4, "orbital_gap_eV": 4.64, "zero_point_energy_kJ_per_mol": 319.3, "entropy_at_298_K_J_per_mol_K": 407, "strongest_harmonic_infrared_bands_[cm⁻¹,km/mol]": [[584, 63], [820, 53], [1054, 184], [2067, 989], [2407, 110]], "atoms_Å": "Co 0.000 0.000 0.000; C -1.199 -0.872 1.425; C -1.761 -1.127 0.144; C -0.779 -1.802 -0.607; C 0.367 -2.018 0.231; C 0.097 -1.466 1.495; H -1.693 -0.355 2.234; H -2.738 -0.826 -0.196; H -0.867 -2.113 -1.636; H 1.277 -2.514 -0.068; H 0.756 -1.458 2.348; C 0.949 0.507 -1.325; O 1.587 0.860 -2.213; P -0.063 1.941 0.776; H -1.296 2.633 0.871; H 0.348 2.176 2.112; H 0.675 2.985 0.178"}}, {"species": "CoCp(CO)", "name": "carbonyl(cyclopentadienyl)cobalt", "formula": "C6H5CoO", "spin": "triplet", "⟨S²⟩_in_ωB97M-V": 2.032, "spins_tried": ["singlet", "triplet"], "electronic_energies_of_other_low_spins_over_this_one_kJ_per_mol": {"broken-symmetry singlet (a mixture of spins, with ⟨S²⟩ = 0.99 in ωB97M-V)": {"ωB97M-V": 54.7, "PBE0-D3(BJ)": 51.3, "r²SCAN-D4": 46.6, "ωB97M(2)": 26.5}}, "starts_relaxed": {"by the learned potential": 46, "by DFT, until clearly higher": 2}, "in_PBE0-D3(BJ)": {"bonds_to_the_centre": [{"ligand": "Cp", "count": 1, "binds": "by 5 of its 5 possible donor atoms", "distances_Å": {"Co–C": [2.099, 2.143, 2.143, 2.21, 2.21]}, "sum_of_those_bonds'_orders": 0.86, "ligand's_intrinsic_charge_e": -0.66}, {"ligand": "CO", "count": 1, "distances_Å": {"Co–C": 1.77}, "bond_order": 0.97, "relaxed_force_constant_N_per_m": 302, "ligand's_intrinsic_charge_e": -0.18}], "angles_degrees": {"C–Co–Cp": [139]}, "centre's_charge_e": {"intrinsic": 0.84, "Bader": 0.7}, "centre's_intrinsic_spin_population": 1.93, "dipole_moment_D": 1.11, "highest_filled_level_eV": -6.14, "orbital_gap_eV": 4.41, "zero_point_energy_kJ_per_mol": 241.5, "entropy_at_298_K_J_per_mol_K": 366, "strongest_harmonic_infrared_bands_[cm⁻¹,km/mol]": [[529, 24], [806, 78], [815, 26], [1028, 41], [2118, 1135]], "atoms_Å": "Co 0.000 0.000 0.000; C -2.056 0.420 0.051; C -1.774 -0.519 1.085; C -1.314 -1.710 0.483; C -1.310 -1.521 -0.924; C -1.768 -0.213 -1.192; H -2.470 1.408 0.183; H -1.896 -0.351 2.144; H -1.008 -2.604 1.003; H -1.001 -2.246 -1.661; H -1.885 0.229 -2.170; C 1.683 -0.542 -0.069; O 2.734 -0.984 -0.126"}}, {"species": "PH3", "name": "phosphine", "formula": "H3P", "smiles": "P", "spin": "singlet"}], "notes_on_the_results": {"doubts": ["ωB97M-V's reaction energy is 61 kJ/mol below CCSD(T)'s 146 (both electronic), so the main value is unsure.", "The reaction energy by ωB97M(2) lies 130 kJ/mol outside the range of ωB97M-V, PBE0-D3(BJ) and r²SCAN-D4. Either side may be wrong, as where one determinant describes a species badly.", "CCSD(T) is unsure for CoCp(CO)(PH3), whose T1 diagnostic is 0.045.", "CCSD(T) is unsure for CoCp(CO), whose T1 diagnostic is 0.040."]}, "run_times": ["search over shapes, conformers and spins, with the learned potential OrbMol-v2, 3 runs (4 to 17 atoms): 8 to 187 s each on 4 vCPUs (AMD EPYC).", "PBE0-D3(BJ) relaxations and vibrations, in the DFT code, 2 runs (13 to 17 atoms): 352 to 1,377 s each on 8 vCPUs (AMD EPYC).", "single points in four functionals, with PBE0's charges and bond orders, in the DFT code, 3 runs (13 to 17 atoms): 175 to 799 s each on 8 vCPUs (AMD EPYC).", "PBE0-D3(BJ) relaxations and vibrations, in the DFT code (4 atoms): 8 s on 4 vCPUs (AMD EPYC).", "single points in four functionals, with PBE0's charges and bond orders, in the DFT code (4 atoms): 8 s on 4 vCPUs (AMD EPYC).", "CCSD(T) in a triple-zeta basis, and MP2 in a quadruple-zeta one, in the DFT code (17 atoms): 1,016 s on 16 vCPUs (AMD EPYC).", "CCSD(T) in a triple-zeta basis, and MP2 in a quadruple-zeta one, in the DFT code, in which at least one calculation stopped for want of memory (13 atoms): 316 s on 16 vCPUs (AMD EPYC).", "CCSD(T) in a triple-zeta basis, and MP2 in a quadruple-zeta one, in the DFT code (13 atoms): 749 s on 32 vCPUs (AMD EPYC).", "CCSD(T) in a triple-zeta basis, and MP2 in a quadruple-zeta one, in the DFT code (4 atoms): 4 s on 4 vCPUs (AMD EPYC).", "PBE0-D3(BJ) single points of the two unrelaxed fragments, in the DFT code (13 atoms): 20 s on 4 vCPUs (AMD EPYC)."]}